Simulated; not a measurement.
{"formula": "La2MnNi3As4", "space_group": "P-4m2", "property": "plasma frequency and Fermi velocity", "method": {"name": "r²SCAN", "program": "The DFT code and BoltzTraP2 26.3.1", "known_error": "In our tests on 28 metals, its plasma frequencies missed the measured ones by 13% in the median and were mostly too high, most of all in the magnets Fe and FeSn, at 1.7 and 2.6 times the measured."}, "notes": ["BoltzTraP2 interpolated the bands from 1066 irreducible k-points. The sums over the Fermi surface are at 300 K, without spin–orbit coupling. The plasma frequency is Drude's, unscreened. All electrons are taken to have one mean free path λ, which isn't calculated. Correlations that make electrons heavier are left out.", "These are the figures of the magnetic order that is given, and can change much with that order.", "The remaining notes are on the crystal's structure and ground state.", "r²SCAN can give a metal moments that are too large, or that the real one lacks, and can choose the wrong order."], "structure": {"cell": {"a": 4.267, "c": 9.719}, "sites": [["La", "2g", 0, 0.5, 0.259], ["Mn", "1a", 0, 0, 0], ["Ni", "1b", 0.5, 0.5, 0], ["Ni", "2g", 0, 0.5, 0.6094], ["As", "1c", 0.5, 0.5, 0.5], ["As", "1d", 0, 0, 0.5], ["As", "2g", 0, 0.5, 0.8614]], "relaxed_in": "r²SCAN", "starting_structure": "a calculated one from the Alexandria database"}, "values": {"plasma_frequency_eV": 2.44, "rms_fermi_velocity_1e5_m_per_s": 3.29, "resistivity_times_mean_free_path_1e-16_ohm_m2": 31.0, "lowest_plasma_frequency_eV": 1.73, "highest_plasma_frequency_eV": 2.73, "resistivity_times_mean_free_path_along_best_axis_1e-16_ohm_m2": 26.3, "resistivity_times_mean_free_path_along_worst_axis_1e-16_ohm_m2": 48.6}, "ground_state": {"method": "r²SCAN", "program": "dft", "energy_above_hull_meV_per_atom": 36, "magnetic_order": "antiferromagnetic"}, "notes_on_the_results": {"notes": ["The plasma frequency is 2.73 eV in the ab plane and 1.73 along c, with a root mean square of 2.44. On their own k-mesh, these sums have 0.37 states per eV and atom at the Fermi level.", "The resistivity times λ is 26.3 × 10⁻¹⁶ Ω m² in the ab plane and 48.6 along c, with a harmonic mean of 31.0."]}, "run_times": {"this_property": ["r²SCAN single point with band energies, 11 runs (20 atoms, 243 k-points, spin-polarised): from 48 s (bands at 30 k-points) to 5.9 min (bands at 320 k-points) on 16 vCPUs, summing to 38 min.", "BoltzTraP2, band interpolation and Boltzmann transport, 5 runs (20 atoms, 16 bands): from 4 s (30 irreducible k-points) to 16 s (1,066 irreducible k-points) on 4 vCPUs (AMD EPYC), summing to 38 s.", "Together these used 10 vCPU-hours."]}}